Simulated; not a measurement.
{"stack_from_the_bottom_up": "Cu(111) | 7 atomic planes of Ta(110) | Cu(111)", "subject": "The electrical resistance and the adhesion of a thin crystalline layer between two conductors, as at the floor of a via in a chip's wiring.", "series": ["Conductors on both sides of 7 atomic planes of Ta(110) (what changes is the conductor, and with it the match of the lattices)", "Films of Ta(110) between two crystals of Cu(111) (what changes is the film's thickness)"], "method": {"structure": "Plane-wave PAW r²SCAN in our DFT code, at 0 K, with a smooth cutoff centred on 450 eV and no spin–orbit coupling. The slab has 210 atoms and 77 Å², with vacuum beyond it and a dipole correction. Its crystals share one plane lattice, at which each bulk was relaxed along the normal. Each lead's outer planes keep that bulk's spacing, and the upper ones move as one block. The rest was relaxed with 10 k-points in the plane and 0.2 eV of Gaussian smearing, without spin.", "search": "The learned potentials PET-MAD-XS and PET-MAD proposed forms, in 360 relaxations and short anneals. Those varied each crystal's translation and twin, and the number of each lead's atoms at its face (by whole formula units), which come from or go to its bulk. 2 of 2 independent searches ended within 0.01 J/m² of PET-MAD's lowest. r²SCAN relaxed 6 forms, and the lowest that kept both leads' crystals whole is given. The faces, their terminations and orientation, and the repeat were chosen, and not searched. The interfaces were kept sharp, so mixing and reaction weren't tried.", "resistance": "Landauer transmission at zero bias between two semi-infinite perfect crystals, from plane-wave PAW DFT in our DFT code, in r²SCAN, PBEsol and LAK (the meta-GGA of Lebeda, Aschebrock and Kümmel), all on one structure. The junction's potential comes from a slab of 350 atoms, with about 15 Å or more of each crystal, k-points that span 38 Å or more, a Gaussian smearing of 0.1 eV and no search for lower electronic states. Each crystal's potential comes from a bulk run of its own. The plane waves fade out smoothly around 450 eV in r²SCAN, 360 eV in PBEsol and 570 eV in LAK. The conductance per area, G, is averaged over the electrons' energies at 300 K, with the atoms at rest, and is summed over 74 inequivalent k-points in r²SCAN, on a fixed mesh of 12×12. With G₁ and G₂ the perfect crystals' ballistic conductances, the specific resistance is 1/G − (1/G₁ + 1/G₂)/2, a formula that takes the arriving electrons' directions to be randomised. 1 fΩ m² is 10⁻¹⁵ Ω m².", "adhesion": "The work of adhesion parts two materials. A bare lead is left with a perfect, pure face, for which any atoms come from or go to its bulk, and a film stays on its other side. The stack has the same layers from both ends, so only its upper side was parted. Each half keeps the stack's plane lattice, and was shaken and relaxed by r²SCAN, with no search for reconstructions. The energies are single points with 22 k-points and 0.15 eV of smearing, extrapolated to none, each with a search for lower electronic states, which tries other magnetic orders in r²SCAN only. PBEsol and RPBE use r²SCAN's structures, scaled evenly to their own mean volume of the two leads."}, "checks_and_errors": {"resistance": "This method missed its lab check. On sharp joins of 27 pairs of elemental metals, the main method differed from the resistances measured in cold, mostly sputtered multilayers by a factor of 1.8 on average, with 16 too high, and several off by over threefold. A magnet counted by a quarter of the sum of its two spins' resistances. Without the 4 pairs that mix most in those samples the mean factor was 1.6. Where two pairs' measurements differ by over 75%, it ordered them rightly 83% of the time. Through a layer of h-BN it was many orders of magnitude under the one measurement, whose transferred sheet may not have been in clean contact. We found no usable measurement for a conducting liner, a residue or a compound's join. As a second code, SIESTA with TBtrans repeated 88 of our smaller junctions in PBEsol, on the same structures and by the same formula. Of those, 53 had a liner or residue, and 81 were drawn at random. It gave no result on 2 more. It hadn't finished 2 more. Our DFT code's whole resistance differed from SIESTA's by a median 1.9%, and by at most 17%.", "adhesion": "Works of adhesion missed our lab check, on 12 similar pairs, nearly all with Cu. Clean cells at 0 K differed from the measurements, most of which were made hot, by 99% of their size on average (10 too high).", "our_tests_of_these_stacks": "In 12 stacks, longer leads with refined k-points moved the resistance by under 4%, but by 9% through graphene. In eight, denser k-points moved the work by under 1%. Relaxing 4 Å more of each lead moved the work by up to 3%, and the resistance by up to 4% in six joins and by 5, 9 and 21% through three crystalline films. In 11 such stacks drawn at random, a search of twice the effort from another seed found a form over 0.01 J/m² lower once, by 0.08 J/m². The match matters more: Mo(001) | TiN(001) | Mo(001) had about three times the resistance and twice the adhesion with Mo[100] along TiN[110], atom for atom, as with their cube axes aligned, at 8:9 cells.", "limits": "The film has no vacancies or grain boundaries, and its atoms are at rest, so it lacks a real film's own resistivity, and its resistance needn't rise with its thickness. A real liner is often amorphous, off its formula or oxidised. A small repeat has no widely spaced misfit dislocations, and fixes the crystals' orientation and strain."}, "layers_in_r²SCAN": {"lower Cu": {"crystal": "fcc", "surface_cells": 14, "principal_strains_in_the_plane_percent": [0.9, -1.0], "strain_along_the_normal_percent": 0.0}, "Ta": {"crystal": "bcc", "surface_cells": 10, "principal_strains_in_the_plane_percent": [2.1, -1.8], "height_from_its_lowest_atom_to_its_highest_A": 14.02, "mean_and_largest_distance_of_an_atom_from_its_crystal's_site_A": [0.03, 0.09], "least_angle_between_its_closest_rows_and_those_of_the_crystal_below_deg": 9}, "upper Cu": {"crystal": "fcc", "surface_cells": 14, "principal_strains_in_the_plane_percent": [0.9, -1.0], "strain_along_the_normal_percent": 0.0, "least_angle_between_its_closest_rows_and_those_of_the_crystal_below_deg": 9, "orientation": "the lower lead's"}, "atoms_added_to_the_lower_and_the_upper_lead's_perfect_face": [0, 0]}, "resistance": {"by_method": {"r²SCAN": {"specific_resistance_fOhm_m2": 1.42, "conductance_per_fOhm_m2": 0.4321, "perfect_crystal's_ballistic_conductance_per_fOhm_m2": 1.12, "percent_of_channels_reflected": 61.3, "change_in_the_resistance_on_every_other_k_point_percent": 0.8}, "PBEsol": {"specific_resistance_fOhm_m2": 1.27, "conductance_per_fOhm_m2": 0.4626, "perfect_crystal's_ballistic_conductance_per_fOhm_m2": 1.12, "percent_of_channels_reflected": 58.5, "change_in_the_resistance_on_every_other_k_point_percent": 3.5}, "LAK": {"specific_resistance_fOhm_m2": 1.7, "conductance_per_fOhm_m2": 0.3846, "perfect_crystal's_ballistic_conductance_per_fOhm_m2": 1.12, "percent_of_channels_reflected": 65.6, "change_in_the_resistance_on_every_other_k_point_percent": -2.5}}, "range_across_methods_as_percent_of_their_mean": 30.0, "what_it_adds_to_a_via_of_10_by_10_nm_in_r²SCAN_ohm": 14.2}, "adhesion": {"Ta | upper Cu": {"work_of_adhesion_J_m2": {"r²SCAN": 3.49, "PBEsol": 3.61, "RPBE": 2.77}, "work_functions_of_the_parted_faces_in_r²SCAN_eV": {"lower half": 4.82, "upper half": 4.85}}}, "bonds_and_charges_in_r²SCAN": {"lower Cu | Ta": {"spacing_of_the_two_first_layers_A": 2.32, "their_ranges_of_heights_A": [0.41, 0.11], "pairs_of_the_two_materials": {"Cu-Ta": {"shortest_A": 2.53, "within_3.32_A": {"per_nm2": 49.1, "mean_A": 2.89}}}, "atoms_at_the_interface": {"lower Cu": {"Cu": {"atoms": 14, "mean_bader_charge_e": -0.21}}, "Ta": {"Ta": {"atoms": 10, "mean_bader_charge_e": 0.24}}}}, "Ta | upper Cu": {"spacing_of_the_two_first_layers_A": 2.32, "their_ranges_of_heights_A": [0.09, 0.38], "pairs_of_the_two_materials": {"Ta-Cu": {"shortest_A": 2.53, "within_3.32_A": {"per_nm2": 45.2, "mean_A": 2.85}}}, "atoms_at_the_interface": {"Ta": {"Ta": {"atoms": 10, "mean_bader_charge_e": 0.24}}, "upper Cu": {"Cu": {"atoms": 14, "mean_bader_charge_e": -0.21}}}}, "the leads' deeper relaxed planes": {"lower Cu": {"Cu": {"atoms": 28, "mean_bader_charge_e": 0.0}}, "upper Cu": {"Cu": {"atoms": 28, "mean_bader_charge_e": 0.0}}}, "net_bader_charge_e_per_nm2": {"lower Cu": -3.9, "Ta": 7.8, "upper Cu": -3.9}}, "structure": {"about": "The relaxed slab. Its first 28 atoms and its next 28 are perfect crystal, which the lower and the upper lead continue.", "cell_A": [[8.7011, 0.0, 0.0], [2.3078, 8.8977, 0.0], [0.0, 0.0, 49.0]], "atoms_A": [["Cu", 5.937, 5.156, 8.565], ["Cu", 5.975, 7.699, 8.565], ["Cu", 3.705, 1.343, 8.565], ["Cu", 3.743, 3.885, 8.565], ["Cu", 3.781, 6.427, 8.565], ["Cu", 1.511, 0.072, 8.565], ["Cu", 1.549, 2.614, 8.565], ["Cu", 1.587, 5.156, 8.565], ["Cu", 10.326, 7.699, 8.565], ["Cu", 8.056, 1.343, 8.565], ["Cu", 8.093, 3.885, 8.565], ["Cu", 8.131, 6.427, 8.565], ["Cu", 5.861, 0.072, 8.565], ["Cu", 5.899, 2.614, 8.565], ["Cu", 5.246, 6.445, 6.5], ["Cu", 2.976, 0.09, 6.5], ["Cu", 3.014, 2.632, 6.5], ["Cu", 3.052, 5.174, 6.5], ["Cu", 3.09, 7.716, 6.5], ["Cu", 0.82, 1.361, 6.5], ["Cu", 9.559, 3.903, 6.5], ["Cu", 9.597, 6.445, 6.5], ["Cu", 7.327, 0.09, 6.5], ["Cu", 7.365, 2.632, 6.5], ["Cu", 7.402, 5.174, 6.5], ["Cu", 7.44, 7.716, 6.5], ["Cu", 5.17, 1.361, 6.5], ["Cu", 5.208, 3.903, 6.5], ["Cu", 9.394, 4.121, 39.548], ["Cu", 9.432, 6.663, 39.548], ["Cu", 7.162, 0.308, 39.548], ["Cu", 7.2, 2.85, 39.548], ["Cu", 7.238, 5.392, 39.548], ["Cu", 7.276, 7.934, 39.548], ["Cu", 5.006, 1.579, 39.548], ["Cu", 5.044, 4.121, 39.548], ["Cu", 5.082, 6.663, 39.548], ["Cu", 2.812, 0.308, 39.548], ["Cu", 2.85, 2.85, 39.548], ["Cu", 2.888, 5.392, 39.548], ["Cu", 2.925, 7.934, 39.548], ["Cu", 0.655, 1.579, 39.548], ["Cu", 1.384, 2.832, 41.613], ["Cu", 1.422, 5.374, 41.613], ["Cu", 10.161, 7.916, 41.613], ["Cu", 7.891, 1.561, 41.613], ["Cu", 7.929, 4.103, 41.613], ["Cu", 7.967, 6.645, 41.613], ["Cu", 5.697, 0.29, 41.613], ["Cu", 5.735, 2.832, 41.613], ["Cu", 5.773, 5.374, 41.613], ["Cu", 5.811, 7.916, 41.613], ["Cu", 3.541, 1.561, 41.613], ["Cu", 3.578, 4.103, 41.613], ["Cu", 3.616, 6.645, 41.613], ["Cu", 1.346, 0.29, 41.613], ["Cu", 8.093, 1.313, 14.746], ["Cu", 8.078, 3.714, 14.808], ["Cu", 8.133, 6.45, 14.84], ["Cu", 5.743, 0.002, 14.796], ["Cu", 5.902, 2.402, 14.665], ["Cu", 6.055, 5.107, 14.885], ["Cu", 5.779, 7.648, 14.888], ["Cu", 3.67, 1.221, 14.526], ["Cu", 3.929, 3.816, 14.881], ["Cu", 3.59, 6.389, 14.932], ["Cu", 1.452, 0.104, 14.595], ["Cu", 1.706, 2.595, 14.796], ["Cu", 1.477, 5.068, 14.9], ["Cu", 10.259, 7.781, 14.752], ["Cu", 7.352, 2.582, 12.648], ["Cu", 7.393, 5.12, 12.743], ["Cu", 7.377, 7.647, 12.726], ["Cu", 5.149, 1.283, 12.584], ["Cu", 5.213, 3.853, 12.716], ["Cu", 5.189, 6.358, 12.791], ["Cu", 5.234, 8.882, 12.591], ["Cu", 3.015, 2.615, 12.643], ["Cu", 3.016, 5.102, 12.801], ["Cu", 3.042, 7.632, 12.682], ["Cu", 0.804, 1.357, 12.625], ["Cu", 9.539, 3.856, 12.73], ["Cu", 9.567, 6.388, 12.74], ["Cu", 7.284, 0.056, 12.672], ["Cu", 6.64, 3.877, 10.624], ["Cu", 6.663, 6.398, 10.658], ["Cu", 4.412, 0.031, 10.593], ["Cu", 4.456, 2.607, 10.6], ["Cu", 4.471, 5.134, 10.663], ["Cu", 4.512, 7.646, 10.612], ["Cu", 2.262, 1.327, 10.596], ["Cu", 2.285, 3.879, 10.633], ["Cu", 2.317, 6.392, 10.643], ["Cu", 0.063, 0.044, 10.62], ["Cu", 8.804, 2.611, 10.604], ["Cu", 8.827, 5.14, 10.643], ["Cu", 8.867, 7.668, 10.642], ["Cu", 6.617, 1.324, 10.592], ["Ta", 6.003, 3.262, 17.085], ["Ta", 8.196, 5.008, 17.121], ["Ta", 10.395, 6.751, 17.121], ["Ta", 3.915, 8.515, 17.076], ["Ta", 3.81, 1.462, 17.04], ["Ta", 7.022, 0.546, 17.082], ["Ta", 9.204, 2.326, 17.093], ["Ta", 2.694, 4.112, 17.136], ["Ta", 4.927, 5.876, 17.146], ["Ta", 7.145, 7.656, 17.126], ["Ta", 4.356, 3.657, 19.401], ["Ta", 6.558, 5.444, 19.416], ["Ta", 8.76, 7.224, 19.404], ["Ta", 8.655, 0.097, 19.374], ["Ta", 2.159, 1.871, 19.37], ["Ta", 5.407, 1.003, 19.373], ["Ta", 7.613, 2.772, 19.389], ["Ta", 9.813, 4.545, 19.416], ["Ta", 3.316, 6.33, 19.422], ["Ta", 5.516, 8.118, 19.398], ["Ta", 2.734, 4.103, 21.725], ["Ta", 4.936, 5.885, 21.734], ["Ta", 7.137, 7.668, 21.723], ["Ta", 7.031, 0.548, 21.709], ["Ta", 9.235, 2.322, 21.709], ["Ta", 3.783, 1.437, 21.7], ["Ta", 5.986, 3.213, 21.712], ["Ta", 8.188, 4.995, 21.726], ["Ta", 10.389, 6.781, 21.726], ["Ta", 3.889, 8.559, 21.709], ["Ta", 9.812, 4.551, 24.055], ["Ta", 3.313, 6.336, 24.063], ["Ta", 5.515, 8.115, 24.06], ["Ta", 5.408, 0.991, 24.055], ["Ta", 7.61, 2.767, 24.051], ["Ta", 2.158, 1.88, 24.052], ["Ta", 4.36, 3.66, 24.053], ["Ta", 6.563, 5.443, 24.059], ["Ta", 8.765, 7.225, 24.061], ["Ta", 8.658, 0.104, 24.057], ["Ta", 8.189, 5.0, 26.383], ["Ta", 10.389, 6.783, 26.401], ["Ta", 3.891, 8.559, 26.406], ["Ta", 3.786, 1.436, 26.395], ["Ta", 5.988, 3.218, 26.381], ["Ta", 9.235, 2.323, 26.391], ["Ta", 2.736, 4.107, 26.385], ["Ta", 4.937, 5.892, 26.397], ["Ta", 7.14, 7.668, 26.41], ["Ta", 7.034, 0.546, 26.409], ["Ta", 6.569, 5.445, 28.707], ["Ta", 8.765, 7.231, 28.737], ["Ta", 8.659, 0.113, 28.748], ["Ta", 2.163, 1.883, 28.719], ["Ta", 4.365, 3.659, 28.699], ["Ta", 7.607, 2.772, 28.694], ["Ta", 9.812, 4.559, 28.691], ["Ta", 3.312, 6.336, 28.715], ["Ta", 5.514, 8.105, 28.737], ["Ta", 5.41, 0.983, 28.724], ["Ta", 4.918, 5.85, 31.015], ["Ta", 7.105, 7.625, 31.063], ["Ta", 6.992, 0.574, 31.056], ["Ta", 9.216, 2.362, 30.999], ["Ta", 2.728, 4.106, 30.987], ["Ta", 5.994, 3.233, 30.97], ["Ta", 8.231, 4.997, 30.971], ["Ta", 10.438, 6.776, 31.006], ["Ta", 3.917, 8.563, 31.036], ["Ta", 3.79, 1.448, 31.001], ["Cu", 7.307, 8.102, 33.55], ["Cu", 5.173, 1.638, 33.247], ["Cu", 4.958, 4.154, 33.25], ["Cu", 5.072, 6.871, 33.394], ["Cu", 2.88, 0.363, 33.34], ["Cu", 2.877, 2.808, 33.3], ["Cu", 2.919, 5.532, 33.265], ["Cu", 2.834, 7.946, 33.367], ["Cu", 0.729, 1.502, 33.403], ["Cu", 9.52, 4.186, 33.191], ["Cu", 9.251, 6.694, 33.301], ["Cu", 7.225, 0.331, 33.561], ["Cu", 7.385, 2.885, 33.182], ["Cu", 7.057, 5.468, 33.234], ["Cu", 7.957, 6.676, 35.451], ["Cu", 5.739, 0.391, 35.532], ["Cu", 5.792, 2.914, 35.34], ["Cu", 5.766, 5.428, 35.389], ["Cu", 5.826, 7.984, 35.507], ["Cu", 3.597, 1.619, 35.405], ["Cu", 3.591, 4.157, 35.372], ["Cu", 3.627, 6.689, 35.439], ["Cu", 1.377, 0.311, 35.457], ["Cu", 1.418, 2.896, 35.385], ["Cu", 1.443, 5.426, 35.357], ["Cu", 10.167, 7.919, 35.494], ["Cu", 7.943, 1.659, 35.463], ["Cu", 7.967, 4.182, 35.305], ["Cu", 8.697, 5.404, 37.468], ["Cu", 8.716, 7.947, 37.52], ["Cu", 6.465, 1.63, 37.509], ["Cu", 6.51, 4.146, 37.449], ["Cu", 6.526, 6.671, 37.507], ["Cu", 4.255, 0.341, 37.52], ["Cu", 4.314, 2.879, 37.46], ["Cu", 4.341, 5.402, 37.484], ["Cu", 4.364, 7.947, 37.517], ["Cu", 2.108, 1.608, 37.476], ["Cu", 2.153, 4.142, 37.468], ["Cu", 2.18, 6.665, 37.502], ["Cu", 8.607, 0.332, 37.502], ["Cu", 8.663, 2.893, 37.48]]}, "run_times": ["r²SCAN relaxation of a bulk crystal, in our DFT code, 2 runs (1 atoms): 5 s each on 8 vCPUs (AMD EPYC).", "r²SCAN relaxation of the bulk crystals on their common plane lattice, in our DFT code (1 atoms): 89 s on 8 vCPUs (AMD EPYC).", "search for the stack's forms with the learned potentials PET-MAD-XS and PET-MAD, 2 runs (210 atoms): 776 to 1,178 s each on 16 vCPUs (AMD EPYC, Intel Xeon).", "r²SCAN relaxation of the stack, in our DFT code, 6 runs (208 to 210 atoms): 32 to 53 s each on one H200.", "r²SCAN single point of a strained bulk crystal, in our DFT code (1 atoms): 66 s on 8 vCPUs (AMD EPYC).", "r²SCAN single point, in our DFT code, 3 runs (70 to 210 atoms): 38 to 159 s each on one H200.", "r²SCAN relaxation of one of the parted halves, in our DFT code (140 atoms): 27 s on one H200.", "PBEsol relaxation of a bulk crystal, in our DFT code (1 atoms): 5 s on 8 vCPUs (AMD EPYC).", "PBEsol single point, in our DFT code, 3 runs (70 to 210 atoms): 20 to 81 s each on one H200.", "RPBE relaxation of a bulk crystal, in our DFT code (1 atoms): 5 s on 8 vCPUs (AMD EPYC).", "RPBE single point, in our DFT code, 3 runs (70 to 210 atoms): 24 to 84 s each on one H200.", "r²SCAN relaxation of one of the parted halves, in our DFT code (70 atoms): 88 s on 16 vCPUs (AMD EPYC).", "r²SCAN transmission in our DFT code (350 atoms): 186 s on one H200.", "PBEsol transmission in our DFT code (350 atoms): 151 s on one H200.", "LAK transmission in our DFT code (350 atoms): 264 s on one H200."]}